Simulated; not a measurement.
{"series": "Fluorite oxides with 2 Y on cation sites and 1 anion vacancy, in a cell of 32 formula units, as a (001) film at -2% strain", "what_changes": "the host", "about": "These values are gathered from the members' own records, and the series may have further members that aren't given here. A pair of members is compared in the methods that have both. The methods disagree on it if two put it in opposite orders, each by more than any stated margin, and it's otherwise too close to tell if one is within that margin. Signs are counted likewise. A percentage is null where the mean size is within the margin. Agreement between methods doesn't show that they're right.", "quantities": [{"quantity": "the monoclinic (P2₁/c) phase's energy over that of the polar phase in the film's named orientation, in meV per formula unit", "methods_and_checks": ["DFT, from structures that the learned potential PET-MAD proposed. Each semilocal functional has its own relaxations, and any other method is a single point on those of r²SCAN+rVV10. A film is a bulk cell, strained from its own composition's stress-free polar phase. This phase takes its lowest orientation on that plane in r²SCAN+rVV10, while the polar one that it's set against isn't turned. The other methods mostly keep that orientation, which needn't be their lowest. The nearest checks against measurements follow, for r²SCAN+rVV10. The tetragonal phase's energy over the monoclinic's at 0 K, against the heats of that change in hot HfO2 and ZrO2: 28% too high on 2 values (mark 30%); the change is 98% off. This missed our marks. Whether the dopants with which one lab found a high remanent polarisation (Y, La, Sr, Ba, Nd, Sm and Er) favour polar over monoclinic HfO2, at 6.25%, more than those with a low one (Al, Ga, In, Mg, Co and Ni): 42 of 42 pairs go the right way. This met our marks. The order within either group wasn't tested. Which way HfO2's phases move with more Y, Sr, Ba, Mg or Ce, against experiment: 5 of 6 go the right way. This met our marks. The wrong one is Mg's."], "members": [{"member": "Hf0.5Zr0.5O2", "r²SCAN+rVV10": -12.2, "r²SCAN": -28.9, "PBEsol": -28.8, "LDA": -14.6, "HSE06": -36.9}, {"member": "HfO2", "r²SCAN+rVV10": -22.3, "r²SCAN": -37.5, "PBEsol": -36.9, "LDA": -25.3, "HSE06": -42.2}, {"member": "ZrO2", "r²SCAN+rVV10": -10.1, "r²SCAN": -26.0, "PBEsol": -26.4, "LDA": -11.0, "HSE06": -35.3}], "agreement": {"margin": 2.0, "all methods": {"on_each_member's_sign": {"agree": 3, "disagree": 0}, "on_each_pair's_order": {"agree": 2, "disagree": 0, "too_close_to_tell": 1}}, "r²SCAN against r²SCAN+rVV10": {"on_each_member's_sign": {"agree": 3, "disagree": 0}, "on_each_pair's_order": {"agree": 3, "disagree": 0}, "mean_difference": -15.9, "mean_absolute_difference_as_percent_of_the_mean_size": 107.2, "mean_absolute_difference_in_changes_between_members_as_percent_of_their_mean_size": 12.3}, "PBEsol against r²SCAN+rVV10": {"on_each_member's_sign": {"agree": 3, "disagree": 0}, "on_each_pair's_order": {"agree": 3, "disagree": 0}, "mean_difference": -15.8, "mean_absolute_difference_as_percent_of_the_mean_size": 106.5, "mean_absolute_difference_in_changes_between_members_as_percent_of_their_mean_size": 16.4}, "LDA against r²SCAN+rVV10": {"on_each_member's_sign": {"agree": 3, "disagree": 0}, "on_each_pair's_order": {"agree": 3, "disagree": 0}, "mean_difference": -2.1, "mean_absolute_difference_as_percent_of_the_mean_size": 14.1, "mean_absolute_difference_in_changes_between_members_as_percent_of_their_mean_size": 17.2}, "HSE06 against r²SCAN+rVV10": {"on_each_member's_sign": {"agree": 3, "disagree": 0}, "on_each_pair's_order": {"agree": 2, "disagree": 0, "too_close_to_tell": 1}, "mean_difference": -23.3, "mean_absolute_difference_as_percent_of_the_mean_size": 156.5, "mean_absolute_difference_in_changes_between_members_as_percent_of_their_mean_size": 43.4}}}, {"quantity": "the tetragonal (P4₂/nmc) phase's energy over that of the polar phase in the film's named orientation, in meV per formula unit", "methods_and_checks": ["DFT, from structures that the learned potential PET-MAD proposed. Each semilocal functional has its own relaxations, and any other method is a single point on those of r²SCAN+rVV10. A film is a bulk cell, strained from its own composition's stress-free polar phase. This phase takes its lowest orientation on that plane in r²SCAN+rVV10, while the polar one that it's set against isn't turned. The other methods mostly keep that orientation, which needn't be their lowest. The nearest checks against measurements follow, for r²SCAN+rVV10. The tetragonal phase's energy over the monoclinic's at 0 K, against the heats of that change in hot HfO2 and ZrO2: 28% too high on 2 values (mark 30%); the change is 98% off. This missed our marks. Whether the dopants with which one lab found a high remanent polarisation (Y, La, Sr, Ba, Nd, Sm and Er) favour polar over monoclinic HfO2, at 6.25%, more than those with a low one (Al, Ga, In, Mg, Co and Ni): 42 of 42 pairs go the right way. This met our marks. The order within either group wasn't tested. Which way HfO2's phases move with more Y, Sr, Ba, Mg or Ce, against experiment: 5 of 6 go the right way. This met our marks. The wrong one is Mg's."], "members": [{"member": "Hf0.5Zr0.5O2", "r²SCAN+rVV10": 9.7, "r²SCAN": 16.4, "PBEsol": 7.7, "LDA": -11.2, "HSE06": 11.0}, {"member": "HfO2", "r²SCAN+rVV10": 33.8, "r²SCAN": 39.7, "PBEsol": 29.7, "LDA": 15.8, "HSE06": 27.7}, {"member": "ZrO2", "r²SCAN+rVV10": -14.3, "r²SCAN": -6.6, "PBEsol": -14.9, "LDA": -38.1, "HSE06": -7.3}], "agreement": {"margin": 2.0, "all methods": {"on_each_member's_sign": {"agree": 2, "disagree": 1}, "on_each_pair's_order": {"agree": 3, "disagree": 0}}, "r²SCAN against r²SCAN+rVV10": {"on_each_member's_sign": {"agree": 3, "disagree": 0}, "on_each_pair's_order": {"agree": 3, "disagree": 0}, "mean_difference": 6.77, "mean_absolute_difference_as_percent_of_the_mean_size": 35.1, "mean_absolute_difference_in_changes_between_members_as_percent_of_their_mean_size": 3.7}, "PBEsol against r²SCAN+rVV10": {"on_each_member's_sign": {"agree": 3, "disagree": 0}, "on_each_pair's_order": {"agree": 3, "disagree": 0}, "mean_difference": -2.23, "mean_absolute_difference_as_percent_of_the_mean_size": 11.6, "mean_absolute_difference_in_changes_between_members_as_percent_of_their_mean_size": 7.3}, "LDA against r²SCAN+rVV10": {"on_each_member's_sign": {"agree": 2, "disagree": 1}, "on_each_pair's_order": {"agree": 3, "disagree": 0}, "mean_difference": -20.9, "mean_absolute_difference_as_percent_of_the_mean_size": 108.5, "mean_absolute_difference_in_changes_between_members_as_percent_of_their_mean_size": 12.1}, "HSE06 against r²SCAN+rVV10": {"on_each_member's_sign": {"agree": 3, "disagree": 0}, "on_each_pair's_order": {"agree": 3, "disagree": 0}, "mean_difference": 0.733, "mean_absolute_difference_as_percent_of_the_mean_size": 24.9, "mean_absolute_difference_in_changes_between_members_as_percent_of_their_mean_size": 27.2}}}, {"quantity": "the best-oriented polar phase's energy over that of the polar phase in the film's named orientation, in meV per formula unit", "methods_and_checks": ["DFT, from structures that the learned potential PET-MAD proposed. Each semilocal functional has its own relaxations, and any other method is a single point on those of r²SCAN+rVV10. A film is a bulk cell, strained from its own composition's stress-free polar phase. This phase takes its lowest orientation on that plane in r²SCAN+rVV10, while the polar one that it's set against isn't turned. The other methods mostly keep that orientation, which needn't be their lowest. The nearest checks against measurements follow, for r²SCAN+rVV10. The tetragonal phase's energy over the monoclinic's at 0 K, against the heats of that change in hot HfO2 and ZrO2: 28% too high on 2 values (mark 30%); the change is 98% off. This missed our marks. Whether the dopants with which one lab found a high remanent polarisation (Y, La, Sr, Ba, Nd, Sm and Er) favour polar over monoclinic HfO2, at 6.25%, more than those with a low one (Al, Ga, In, Mg, Co and Ni): 42 of 42 pairs go the right way. This met our marks. The order within either group wasn't tested. Which way HfO2's phases move with more Y, Sr, Ba, Mg or Ce, against experiment: 5 of 6 go the right way. This met our marks. The wrong one is Mg's."], "members": [{"member": "Hf0.5Zr0.5O2", "r²SCAN+rVV10": -24.6, "r²SCAN": -23.4, "PBEsol": -23.4, "LDA": -25.1, "HSE06": -27.4}, {"member": "HfO2", "r²SCAN+rVV10": -24.8, "r²SCAN": -23.8, "PBEsol": -23.8, "LDA": -25.2, "HSE06": -33.8}, {"member": "ZrO2", "r²SCAN+rVV10": -24.4, "r²SCAN": -23.3, "PBEsol": -23.6, "LDA": -25.2, "HSE06": -21.3}], "agreement": {"margin": 2.0, "all methods": {"on_each_member's_sign": {"agree": 3, "disagree": 0}, "on_each_pair's_order": {"agree": 0, "disagree": 0, "too_close_to_tell": 3}}, "r²SCAN against r²SCAN+rVV10": {"on_each_member's_sign": {"agree": 3, "disagree": 0}, "on_each_pair's_order": {"agree": 0, "disagree": 0, "too_close_to_tell": 3}, "mean_difference": 1.1, "mean_absolute_difference_as_percent_of_the_mean_size": 4.5, "mean_absolute_difference_in_changes_between_members_as_percent_of_their_mean_size": null}, "PBEsol against r²SCAN+rVV10": {"on_each_member's_sign": {"agree": 3, "disagree": 0}, "on_each_pair's_order": {"agree": 0, "disagree": 0, "too_close_to_tell": 3}, "mean_difference": 1.0, "mean_absolute_difference_as_percent_of_the_mean_size": 4.1, "mean_absolute_difference_in_changes_between_members_as_percent_of_their_mean_size": null}, "LDA against r²SCAN+rVV10": {"on_each_member's_sign": {"agree": 3, "disagree": 0}, "on_each_pair's_order": {"agree": 0, "disagree": 0, "too_close_to_tell": 3}, "mean_difference": -0.567, "mean_absolute_difference_as_percent_of_the_mean_size": 2.3, "mean_absolute_difference_in_changes_between_members_as_percent_of_their_mean_size": null}, "HSE06 against r²SCAN+rVV10": {"on_each_member's_sign": {"agree": 3, "disagree": 0}, "on_each_pair's_order": {"agree": 0, "disagree": 0, "too_close_to_tell": 3}, "mean_difference": -2.9, "mean_absolute_difference_as_percent_of_the_mean_size": 20.2, "mean_absolute_difference_in_changes_between_members_as_percent_of_their_mean_size": null}}}, {"quantity": "the polar phase's gap, in eV", "methods_and_checks": ["DFT, from structures that the learned potential PET-MAD proposed. Each semilocal functional has its own relaxations, and any other method is a single point on those of r²SCAN+rVV10. A film is a bulk cell, strained from its own composition's stress-free polar phase. The gap counts a defect's level. The nearest checks against measurements follow. The HSE06 gap, against a film of Hf0.5Zr0.5O2: 6% too high on 1 value (mark 10%). This met our marks."], "members": [{"member": "Hf0.5Zr0.5O2", "r²SCAN+rVV10": 3.8, "r²SCAN": 3.88, "PBEsol": 3.39, "LDA": 3.36, "HSE06": 4.91}, {"member": "HfO2", "r²SCAN+rVV10": 3.8, "r²SCAN": 3.9, "PBEsol": 3.4, "LDA": 3.35, "HSE06": 4.92}, {"member": "ZrO2", "r²SCAN+rVV10": 3.75, "r²SCAN": 3.81, "PBEsol": 3.34, "LDA": 3.32, "HSE06": 4.85}], "agreement": {"margin": 0.03, "all methods": {"on_each_member's_sign": {"agree": 3, "disagree": 0}, "on_each_pair's_order": {"agree": 1, "disagree": 0, "too_close_to_tell": 2}}, "r²SCAN against r²SCAN+rVV10": {"on_each_member's_sign": {"agree": 3, "disagree": 0}, "on_each_pair's_order": {"agree": 2, "disagree": 0, "too_close_to_tell": 1}, "mean_difference": 0.08, "mean_absolute_difference_as_percent_of_the_mean_size": 2.1, "mean_absolute_difference_in_changes_between_members_as_percent_of_their_mean_size": 80.0}, "PBEsol against r²SCAN+rVV10": {"on_each_member's_sign": {"agree": 3, "disagree": 0}, "on_each_pair's_order": {"agree": 2, "disagree": 0, "too_close_to_tell": 1}, "mean_difference": -0.407, "mean_absolute_difference_as_percent_of_the_mean_size": 10.7, "mean_absolute_difference_in_changes_between_members_as_percent_of_their_mean_size": 20.0}, "LDA against r²SCAN+rVV10": {"on_each_member's_sign": {"agree": 3, "disagree": 0}, "on_each_pair's_order": {"agree": 1, "disagree": 0, "too_close_to_tell": 2}, "mean_difference": -0.44, "mean_absolute_difference_as_percent_of_the_mean_size": 11.6, "mean_absolute_difference_in_changes_between_members_as_percent_of_their_mean_size": 40.0}, "HSE06 against r²SCAN+rVV10": {"on_each_member's_sign": {"agree": 3, "disagree": 0}, "on_each_pair's_order": {"agree": 2, "disagree": 0, "too_close_to_tell": 1}, "mean_difference": 1.11, "mean_absolute_difference_as_percent_of_the_mean_size": 29.3, "mean_absolute_difference_in_changes_between_members_as_percent_of_their_mean_size": 40.0}}}, {"quantity": "the barrier to uniform reversal by the tetragonal structure, in meV per formula unit", "methods_and_checks": ["DFT, from structures that the learned potential PET-MAD proposed. Each semilocal functional has its own relaxations, and any other method is a single point on those of r²SCAN+rVV10. A film is a bulk cell, strained from its own composition's stress-free polar phase. A barrier is its top over the starting state, so it leaves out the larger climb from any lower structure on the way. Barriers have no measured values. The nearest checks against measurements follow, for r²SCAN+rVV10. The steepest slope of a uniform reversal's energy against its polarisation, on the route where it's least, against the coercive fields along c of (111) HfO2 films with Ce, Y or Zr: 7.7 times as large on 5 values (mark 50%). This missed our marks. Films switch by nuclei and moving walls."], "members": [{"member": "Hf0.5Zr0.5O2", "r²SCAN+rVV10": 44.9, "r²SCAN": 45.4, "PBEsol": 41.2, "LDA": 35.5, "HSE06": 41.6}, {"member": "HfO2", "r²SCAN+rVV10": 62.5, "r²SCAN": 62.6, "PBEsol": 56.7, "LDA": 54.5, "HSE06": 55.6}, {"member": "ZrO2", "r²SCAN+rVV10": 32.0, "r²SCAN": 32.1, "PBEsol": 29.6, "LDA": 23.8, "HSE06": 30.0}], "agreement": {"margin": 2.0, "all methods": {"on_each_member's_sign": {"agree": 3, "disagree": 0}, "on_each_pair's_order": {"agree": 3, "disagree": 0}}, "r²SCAN against r²SCAN+rVV10": {"on_each_member's_sign": {"agree": 3, "disagree": 0}, "on_each_pair's_order": {"agree": 3, "disagree": 0}, "mean_difference": 0.233, "mean_absolute_difference_as_percent_of_the_mean_size": 0.5, "mean_absolute_difference_in_changes_between_members_as_percent_of_their_mean_size": 1.3}, "PBEsol against r²SCAN+rVV10": {"on_each_member's_sign": {"agree": 3, "disagree": 0}, "on_each_pair's_order": {"agree": 3, "disagree": 0}, "mean_difference": -3.97, "mean_absolute_difference_as_percent_of_the_mean_size": 8.5, "mean_absolute_difference_in_changes_between_members_as_percent_of_their_mean_size": 11.1}, "LDA against r²SCAN+rVV10": {"on_each_member's_sign": {"agree": 3, "disagree": 0}, "on_each_pair's_order": {"agree": 3, "disagree": 0}, "mean_difference": -8.53, "mean_absolute_difference_as_percent_of_the_mean_size": 18.4, "mean_absolute_difference_in_changes_between_members_as_percent_of_their_mean_size": 4.6}, "HSE06 against r²SCAN+rVV10": {"on_each_member's_sign": {"agree": 3, "disagree": 0}, "on_each_pair's_order": {"agree": 3, "disagree": 0}, "mean_difference": -4.07, "mean_absolute_difference_as_percent_of_the_mean_size": 8.8, "mean_absolute_difference_in_changes_between_members_as_percent_of_their_mean_size": 16.1}}}, {"quantity": "the barrier to uniform reversal across the cation planes, in meV per formula unit", "methods_and_checks": ["DFT, from structures that the learned potential PET-MAD proposed. Each semilocal functional has its own relaxations, and any other method is a single point on those of r²SCAN+rVV10. A film is a bulk cell, strained from its own composition's stress-free polar phase. A barrier is its top over the starting state, so it leaves out the larger climb from any lower structure on the way. Barriers have no measured values. The nearest checks against measurements follow, for r²SCAN+rVV10. The steepest slope of a uniform reversal's energy against its polarisation, on the route where it's least, against the coercive fields along c of (111) HfO2 films with Ce, Y or Zr: 7.7 times as large on 5 values (mark 50%). This missed our marks. Films switch by nuclei and moving walls."], "members": [{"member": "Hf0.5Zr0.5O2", "note": "Its own record lists a doubt. In LDA the band across the cation planes settled on another way than in r²SCAN+rVV10, so its top (131.4 meV per formula unit) isn't counted as this route's barrier.", "r²SCAN+rVV10": 141.6, "r²SCAN": 146.6, "PBEsol": 143.5, "HSE06": 165.9}, {"member": "HfO2", "r²SCAN+rVV10": 145.3, "r²SCAN": 156.2, "PBEsol": 142.9, "LDA": 140.6, "HSE06": 164.6}, {"member": "ZrO2", "r²SCAN+rVV10": 120.0, "r²SCAN": 130.8, "PBEsol": 120.4, "LDA": 119.7, "HSE06": 148.4}], "agreement": {"margin": 2.0, "all methods": {"on_each_member's_sign": {"agree": 3, "disagree": 0}, "on_each_pair's_order": {"agree": 2, "disagree": 0, "too_close_to_tell": 1}}, "r²SCAN against r²SCAN+rVV10": {"on_each_member's_sign": {"agree": 3, "disagree": 0}, "on_each_pair's_order": {"agree": 3, "disagree": 0}, "mean_difference": 8.9, "mean_absolute_difference_as_percent_of_the_mean_size": 6.6, "mean_absolute_difference_in_changes_between_members_as_percent_of_their_mean_size": 23.3}, "PBEsol against r²SCAN+rVV10": {"on_each_member's_sign": {"agree": 3, "disagree": 0}, "on_each_pair's_order": {"agree": 2, "disagree": 0, "too_close_to_tell": 1}, "mean_difference": -0.0333, "mean_absolute_difference_as_percent_of_the_mean_size": 1.2, "mean_absolute_difference_in_changes_between_members_as_percent_of_their_mean_size": 17.0}, "HSE06 against r²SCAN+rVV10": {"on_each_member's_sign": {"agree": 3, "disagree": 0}, "on_each_pair's_order": {"agree": 2, "disagree": 0, "too_close_to_tell": 1}, "mean_difference": 24.0, "mean_absolute_difference_as_percent_of_the_mean_size": 17.7, "mean_absolute_difference_in_changes_between_members_as_percent_of_their_mean_size": 36.0}, "LDA against r²SCAN+rVV10": {"on_each_member's_sign": {"agree": 2, "disagree": 0}, "on_each_pair's_order": {"agree": 1, "disagree": 0}, "mean_difference": -2.5, "mean_absolute_difference_as_percent_of_the_mean_size": 1.9, "mean_absolute_difference_in_changes_between_members_as_percent_of_their_mean_size": 17.4}}}, {"quantity": "the barrier on the lowest free path found, in meV per formula unit", "methods_and_checks": ["DFT, from structures that the learned potential PET-MAD proposed. Each semilocal functional has its own relaxations, and any other method is a single point on those of r²SCAN+rVV10. A film is a bulk cell, strained from its own composition's stress-free polar phase. A barrier is its top over the starting state, so it leaves out the larger climb from any lower structure on the way. On a free path the rows of atoms needn't reverse in step, so its barrier depends on the cell's size. The main method is r²SCAN+rVV10. The other methods have only the saddle that is highest in the main one. Barriers have no measured values. The nearest checks against measurements follow, for r²SCAN+rVV10. The steepest slope of a uniform reversal's energy against its polarisation, on the route where it's least, against the coercive fields along c of (111) HfO2 films with Ce, Y or Zr: 7.7 times as large on 5 values (mark 50%). This missed our marks. Films switch by nuclei and moving walls."], "members": [{"member": "Hf0.5Zr0.5O2", "note": "Its own record lists a doubt. In PET-MAD the free path passes through a structure 31 meV per formula unit below both polar states. The barrier that is given counts from the start, and the climb out of that structure is larger.", "r²SCAN+rVV10": 29.5, "r²SCAN": 28.8, "PBEsol": 27.6, "LDA": 31.2, "HSE06": 31.4}, {"member": "HfO2", "note": "Its own record lists a doubt. In PET-MAD the free path passes through a structure 39 meV per formula unit below both polar states. The barrier that is given counts from the start, and the climb out of that structure is larger.", "r²SCAN+rVV10": 30.4, "r²SCAN": 29.6, "PBEsol": 28.1, "LDA": 31.4, "HSE06": 31.5}, {"member": "ZrO2", "r²SCAN+rVV10": 25.5, "r²SCAN": 26.3, "PBEsol": 23.4, "LDA": 17.3, "HSE06": 24.7}], "agreement": {"margin": 2.0, "all methods": {"on_each_member's_sign": {"agree": 3, "disagree": 0}, "on_each_pair's_order": {"agree": 2, "disagree": 0, "too_close_to_tell": 1}}, "r²SCAN against r²SCAN+rVV10": {"on_each_member's_sign": {"agree": 3, "disagree": 0}, "on_each_pair's_order": {"agree": 2, "disagree": 0, "too_close_to_tell": 1}, "mean_difference": -0.233, "mean_absolute_difference_as_percent_of_the_mean_size": 2.7, "mean_absolute_difference_in_changes_between_members_as_percent_of_their_mean_size": 32.7}, "PBEsol against r²SCAN+rVV10": {"on_each_member's_sign": {"agree": 3, "disagree": 0}, "on_each_pair's_order": {"agree": 2, "disagree": 0, "too_close_to_tell": 1}, "mean_difference": -2.1, "mean_absolute_difference_as_percent_of_the_mean_size": 7.4, "mean_absolute_difference_in_changes_between_members_as_percent_of_their_mean_size": 8.2}, "LDA against r²SCAN+rVV10": {"on_each_member's_sign": {"agree": 3, "disagree": 0}, "on_each_pair's_order": {"agree": 2, "disagree": 0, "too_close_to_tell": 1}, "mean_difference": -1.83, "mean_absolute_difference_as_percent_of_the_mean_size": 12.8, "mean_absolute_difference_in_changes_between_members_as_percent_of_their_mean_size": 202.0}, "HSE06 against r²SCAN+rVV10": {"on_each_member's_sign": {"agree": 3, "disagree": 0}, "on_each_pair's_order": {"agree": 2, "disagree": 0, "too_close_to_tell": 1}, "mean_difference": 0.733, "mean_absolute_difference_as_percent_of_the_mean_size": 4.4, "mean_absolute_difference_in_changes_between_members_as_percent_of_their_mean_size": 55.1}}}, {"quantity": "the polarisation that reverses by the tetragonal structure, in μC/cm²", "methods_and_checks": ["DFT, from structures that the learned potential PET-MAD proposed. Each semilocal functional has its own relaxations, and any other method is a single point on those of r²SCAN+rVV10. A film is a bulk cell, strained from its own composition's stress-free polar phase. The nearest checks against measurements follow, for r²SCAN+rVV10. The polarisation by the tetragonal route, against spontaneous ones inferred from Y-doped HfO2 films: 12% off on 3 values (mark 20%). This met our marks. That polarisation, against √3 times the remanent one of (111) HfO2 films with Ce, Y or Zr: 2.1 times as large on 5 values (mark 20%); the changes are 46% off; 2 of 2 go the right way. This missed our marks. A remanent value counts only the part of a film that is polar and switches."], "members": [{"member": "Hf0.5Zr0.5O2", "r²SCAN+rVV10": 54.1, "r²SCAN": 52.8, "PBEsol": 54.5, "LDA": 55.3}, {"member": "HfO2", "r²SCAN+rVV10": 54.4, "r²SCAN": 53.2, "PBEsol": 54.7, "LDA": 56.2}, {"member": "ZrO2", "r²SCAN+rVV10": 53.6, "r²SCAN": 52.3, "PBEsol": 54.0, "LDA": 54.1}], "agreement": {"margin": 0.3, "all methods": {"on_each_member's_sign": {"agree": 3, "disagree": 0}, "on_each_pair's_order": {"agree": 2, "disagree": 0, "too_close_to_tell": 1}}, "r²SCAN against r²SCAN+rVV10": {"on_each_member's_sign": {"agree": 3, "disagree": 0}, "on_each_pair's_order": {"agree": 2, "disagree": 0, "too_close_to_tell": 1}, "mean_difference": -1.27, "mean_absolute_difference_as_percent_of_the_mean_size": 2.3, "mean_absolute_difference_in_changes_between_members_as_percent_of_their_mean_size": 12.5}, "PBEsol against r²SCAN+rVV10": {"on_each_member's_sign": {"agree": 3, "disagree": 0}, "on_each_pair's_order": {"agree": 2, "disagree": 0, "too_close_to_tell": 1}, "mean_difference": 0.367, "mean_absolute_difference_as_percent_of_the_mean_size": 0.7, "mean_absolute_difference_in_changes_between_members_as_percent_of_their_mean_size": 12.5}, "LDA against r²SCAN+rVV10": {"on_each_member's_sign": {"agree": 3, "disagree": 0}, "on_each_pair's_order": {"agree": 2, "disagree": 0, "too_close_to_tell": 1}, "mean_difference": 1.17, "mean_absolute_difference_as_percent_of_the_mean_size": 2.2, "mean_absolute_difference_in_changes_between_members_as_percent_of_their_mean_size": 162.5}}}, {"quantity": "the polarisation that reverses across the cation planes, in μC/cm²", "methods_and_checks": ["DFT, from structures that the learned potential PET-MAD proposed. Each semilocal functional has its own relaxations, and any other method is a single point on those of r²SCAN+rVV10. A film is a bulk cell, strained from its own composition's stress-free polar phase. The nearest checks against measurements follow, for r²SCAN+rVV10. The polarisation by the tetragonal route, against spontaneous ones inferred from Y-doped HfO2 films: 12% off on 3 values (mark 20%). This met our marks. That polarisation, against √3 times the remanent one of (111) HfO2 films with Ce, Y or Zr: 2.1 times as large on 5 values (mark 20%); the changes are 46% off; 2 of 2 go the right way. This missed our marks. A remanent value counts only the part of a film that is polar and switches."], "members": [{"member": "Hf0.5Zr0.5O2", "r²SCAN+rVV10": 65.8, "r²SCAN": 66.6, "PBEsol": 66.0, "LDA": 67.0}, {"member": "HfO2", "r²SCAN+rVV10": 66.7, "r²SCAN": 67.5, "PBEsol": 66.7, "LDA": 67.3}, {"member": "ZrO2", "r²SCAN+rVV10": 65.6, "r²SCAN": 66.4, "PBEsol": 65.9, "LDA": 67.4}], "agreement": {"margin": 0.3, "all methods": {"on_each_member's_sign": {"agree": 3, "disagree": 0}, "on_each_pair's_order": {"agree": 0, "disagree": 0, "too_close_to_tell": 3}}, "r²SCAN against r²SCAN+rVV10": {"on_each_member's_sign": {"agree": 3, "disagree": 0}, "on_each_pair's_order": {"agree": 2, "disagree": 0, "too_close_to_tell": 1}, "mean_difference": 0.8, "mean_absolute_difference_as_percent_of_the_mean_size": 1.2, "mean_absolute_difference_in_changes_between_members_as_percent_of_their_mean_size": 0.0}, "PBEsol against r²SCAN+rVV10": {"on_each_member's_sign": {"agree": 3, "disagree": 0}, "on_each_pair's_order": {"agree": 2, "disagree": 0, "too_close_to_tell": 1}, "mean_difference": 0.167, "mean_absolute_difference_as_percent_of_the_mean_size": 0.3, "mean_absolute_difference_in_changes_between_members_as_percent_of_their_mean_size": 27.3}, "LDA against r²SCAN+rVV10": {"on_each_member's_sign": {"agree": 3, "disagree": 0}, "on_each_pair's_order": {"agree": 0, "disagree": 0, "too_close_to_tell": 3}, "mean_difference": 1.2, "mean_absolute_difference_as_percent_of_the_mean_size": 1.8, "mean_absolute_difference_in_changes_between_members_as_percent_of_their_mean_size": 109.1}}}]}